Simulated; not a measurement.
{"formula": "CaPtP", "space_group": "Pmc2_1", "property": "Seebeck coefficient against doping and temperature", "of": {"carriers": "holes"}, "method": {"name": "Boltzmann equation at a constant relaxation time, on r²SCAN's bands with spin–orbit coupling", "program": "The DFT code and BoltzTraP2 26.3.1", "known_error": "In our tests on six undoped semimetals at 300 K, it had the wrong sign in four, and missed the measured coefficients by 9 to 177 μV/K. In later tests with the DFT code on ScAs and WSi₂, whose bands overlap by over 1 eV, it had the right signs, and missed their small coefficients by up to 7 μV/K. Our only test on a doped crystal whose bands overlap by over 0.1 eV in r²SCAN was Cu₃SbSe₄, which is really a semiconductor, and there it missed measured coefficients by up to 340 μV/K. Our checks add no k-points between the lines that a note describes, so a value can occasionally be off by several times what they show, above all where many bands cross near an edge, as in a supercell."}, "notes": ["Each mass is that of one parabolic band with as many holes and the same conductivity or Seebeck coefficient. Those are of the holes alone, and count the undoped crystal's own among them.", "The values without an axis are for grains of all orientations side by side.", "While one sign of carrier conducts, the coefficient depends on how the relaxation time changes with energy, and not on its length. The second set of values has scattering in proportion to the density of states, which in doped crystals missed measurements by more, nearly always falling short, and sometimes had the wrong sign. Among undoped semimetals it had the measured sign in CoSi, NbP, NbAs, TaAs and ScAs, but on r²SCAN's bands not in Fe₂VAl.", "Doping only moves the Fermi level in the static crystal's bands, which is crude at 10²¹ per cm³. Phonon drag and polarons are left out, and whether the crystal can be so doped or so heated isn't calculated."], "caution": "Some of these results are doubtful; see the notes after them.", "values": {"net_doping_per_cm3": [1e+18, 1e+19, 1e+20, 1e+21], "seebeck_coefficient_microvolt_per_K": {"300 K": [-24, -22, -2, 19], "600 K": [-33, -31, -8, 40], "900 K": [-43, -41, -22, 56]}, "seebeck_coefficient_with_scattering_by_density_of_states_microvolt_per_K": {"300 K": [17, 18, 33, 7], "600 K": [19, 19, 22, 8], "900 K": [16, 16, 18, 10]}, "seebeck_coefficient_by_axis_microvolt_per_K": {"a": {"300 K": [-52, -51, -28, 24], "600 K": [-67, -64, -37, 47], "900 K": [-69, -67, -46, 60]}, "b": {"300 K": [-22, -21, -6, null], "600 K": [-34, -33, -21, null], "900 K": [-55, -54, -45, 15]}, "c": {"300 K": [28, 29, 38, 25], "600 K": [31, 33, 54, 51], "900 K": [19, 21, 42, 73]}}, "conductivity_over_relaxation_time_1e18_per_ohm_m_s": {"300 K": [9.9, 9.8, 9.3, 23], "600 K": [12, 12, 12, 23], "900 K": [15, 15, 15, 23]}, "conductivity_over_relaxation_time_by_axis_1e18_per_ohm_m_s": {"a": {"300 K": [12, 11, 9.6, 30], "600 K": [15, 15, 13, 29], "900 K": [20, 19, 18, 28]}, "b": {"300 K": [12, 12, 11, null], "600 K": [14, 13, 13, null], "900 K": [15, 15, 15, 13]}, "c": {"300 K": [6.1, 6.2, 7.1, 29], "600 K": [8.1, 8.2, 9.0, 28], "900 K": [11, 12, 12, 28]}}, "undoped_seebeck_coefficient_microvolt_per_K": {"300 K": -24, "600 K": -33, "900 K": -43}, "undoped_seebeck_coefficient_with_scattering_by_density_of_states_microvolt_per_K": {"300 K": 16, "600 K": 19, "900 K": 16}, "undoped_seebeck_coefficient_by_axis_microvolt_per_K": {"a": {"300 K": -53, "600 K": -67, "900 K": -69}, "b": {"300 K": -22, "600 K": -35, "900 K": -55}, "c": {"300 K": 28, "600 K": 31, "900 K": 19}}, "undoped_conductivity_over_relaxation_time_1e18_per_ohm_m_s": {"300 K": 9.9, "600 K": 12, "900 K": 15}, "undoped_conductivity_over_relaxation_time_by_axis_1e18_per_ohm_m_s": {"a": {"300 K": 12, "600 K": 15, "900 K": 20}, "b": {"300 K": 12, "600 K": 14, "900 K": 15}, "c": {"300 K": 6.1, "600 K": 8.1, "900 K": 11}}, "undoped_carriers_of_each_sign_per_cm3": {"300 K": 1.1e+20, "600 K": 1.6e+20, "900 K": 2.3e+20}, "fermi_level_below_the_valence_band_top_eV": {"300 K": [0.18, 0.18, 0.21, 0.47], "600 K": [0.19, 0.19, 0.22, 0.47], "900 K": [0.2, 0.21, 0.23, 0.45]}, "conductivity_mass_in_electron_masses": {"300 K": [0.58, 0.58, 0.61, 1.2], "600 K": [0.66, 0.67, 0.7, 1.2], "900 K": [0.81, 0.81, 0.84, 1.3]}, "seebeck_mass_in_electron_masses": {"300 K": [0.48, 0.48, 0.51, 0.64], "600 K": [0.54, 0.54, 0.56, 0.7], "900 K": [0.6, 0.6, 0.61, 0.75]}, "highest_power_factor_over_relaxation_time_1e10_W_per_m_K2_s": {"300 K": 1.5, "600 K": 3.9, "900 K": 7.3}, "doping_at_that_power_factor_per_cm3": {"300 K": 4e+20, "600 K": 8e+20, "900 K": 1e+21}, "seebeck_coefficient_at_that_power_factor_microvolt_per_K": {"300 K": 33, "600 K": 44, "900 K": 56}, "overlap_of_these_bands_eV": 0.23}, "structure": {"cell": {"a": 4.354, "b": 8.324, "c": 6.532}, "sites": [["Ca", "2a", 0, 0.087, 0], ["Ca", "2a", 0, 0.373, 0.4349], ["Pt", "2b", 0.5, 0.1576, 0.6855], ["Pt", "2b", 0.5, 0.332, 0.0663], ["P", "2b", 0.5, 0.1165, 0.3168], ["P", "2b", 0.5, 0.4283, 0.7393]], "relaxed_in": "r²SCAN", "starting_structure": "a calculated one from the Materials Project"}, "ground_state": {"method": "r²SCAN", "program": "dft", "energy_above_hull_meV_per_atom": 0, "magnetic_order": "none"}, "notes_on_the_results": {"notes": ["The undoped crystal's own electrons and holes change the coefficient by 10 μV/K or more up to 10²⁰ per cm³ at 300 K, up to 10²⁰ at 600 K and up to 10²⁰ at 900 K, and the second set's often at heavier doping and lower temperature too. Those values, of which some even have their sign reversed, hang on the overlap, and on giving electrons and holes the same relaxation time. r²SCAN can close a real gap. HSE06 gives these bands no gap.", "The bands have an overlap of 0.23 eV, against an overlap of 0.09 eV without spin–orbit coupling. A narrow gap or an overlap can change much with the method, and these results with it.", "Within 0.3 eV of their top, the valence bands have maxima at a point near k = (0, 0.23, 0) (2 valleys, with one spin) and at a point near k = (0, 0.25, 0) (2 valleys, with one spin, 0.25 eV lower). Here k is in the reciprocal axes of the conventional cell. Valleys with a barrier of under 15 meV between them count as one. Where the coupling parts the spins, a valley that is named for a point may lie beside it. Where two bands cross, the interpolation can make the crossing look like a valley.", "The sums count the calculated bands' states within 1.2 eV of the band edges, with BoltzTraP2's limit on the Fermi function's argument (fd._FD_XMAX) set to 60. For the second set, our script finds the mean squared velocity at each energy in bins of 0.005 meV, on up to eight randomly shifted k-meshes.", "BoltzTraP2 interpolated the bands from 1,214 k-points that symmetry leaves distinct, and misses further points near the edges by about 2 meV. The crystal's lattice planes lie up to 8.3 Å apart, so each k-point near a band edge was put on a line of 12 across the zone, at right angles to those planes. As a check, the sums were repeated with lines of half as many, and with a Fourier series that is smoother from one line to the next, and on a coarser mesh of the interpolated bands, each time with other random shifts. That changes the given tables of Seebeck coefficients and conductivities by 5% or less, with a coefficient's size taken as at least 86 μV/K and at most 500. Any that it changes by over 5%, or doesn't give, is null, as is an axis's coefficient wherever its conductivity is. So is any mass or power factor that rests on one, or itself changes by over 10%, or whose best doping isn't settled.", "If the real crystal has a gap, even HSE06 may leave it too narrow or closed, since the structure was relaxed without one, which can move the bonds that set it.", "The undoped values hang on the overlap, and the coefficient above all on the assumption that electrons and holes have the same relaxation time. At 300, 600 and 900 K the two sets disagree even in its sign, so the bands alone don't settle it.", "The highest power factor is sought among the dopings of 10¹⁷ to 10²¹ per cm³ that give the coefficient the carriers' own sign, and leave the Fermi level within 0.5 eV of the overlap. At 900 K it is still rising at one of those limits. At 300, 600 and 900 K its coefficient is under 100 μV/K in size, so the carriers' own conduction of heat would leave a poor thermoelectric.", "The remaining notes are on the crystal's structure and ground state.", "The ground state's bands, in r²SCAN, touch or overlap only slightly, and that functional can close a real gap."]}, "run_times": {"this_property": ["r²SCAN+SOC single point with band energies, 7 runs (12 atoms, 224 k-points): from 53 s (bands at 36 k-points) to 6.0 min (bands at 241 k-points) on 16 vCPUs, summing to 17 min.", "BoltzTraP2, band interpolation and Boltzmann transport, 4 runs (12 atoms, 20 bands): from 48 s to 1.7 min (both of those: 1,214 irreducible k-points) on 4 vCPUs (Intel Xeon), summing to 4.7 min.", "BoltzTraP2, band interpolation and search for valleys (12 atoms, 20 bands, 497 irreducible k-points): 9 s on 4 vCPUs (Intel Xeon).", "Together these used 4.9 vCPU-hours."]}}